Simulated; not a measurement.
{"formula": "Ba6Ni5O15", "space_group": "R32", "property": "effective masses", "method": {"name": "r²SCAN+U without spin–orbit coupling or phonons, as the bare bands' conductivity masses, averaged over each edge's carriers at 300 K", "program": "The DFT code and BoltzTraP2 26.3.1"}, "notes": ["A carrier's mass is the harmonic mean over directions.", "The distance to the next band is the least at one k-point, among the states within 0.1 eV of the edge.", "A density-of-states mass is that of one band with both spins which would hold as many carriers.", "The moments are held in their order, which a real crystal may have lost at 300 K. Another order, even of nearly the same energy, can halve or double a heavy mass.", "These masses can depend strongly on the U, and with the same U two codes differed by a quarter in one of our tests. Real carriers in such a crystal may hop as small polarons, which are left out.", "Coordinates of k are in the reciprocal axes of the conventional cell.", "The remaining notes are on the crystal's structure and ground state.", "In our tests on oxides of divalent Mn or Ni, the gap in r²SCAN with a U was mostly too narrow, by up to 1.8 eV.", "r²SCAN+U can choose the wrong magnetic order, or give one to a crystal that really has none."], "caution": "Some of these results are doubtful; see the notes after them.", "structure": {"cell": {"a": 9.937, "c": 12.726}, "sites": [["Ba", "9d", 0.6487, 0, 0], ["Ba", "9e", 0.3356, 0, 0.5], ["Ni", "3a", 0, 0, 0], ["Ni", "6c", 0, 0, 0.2099], ["Ni", "6c", 0, 0, 0.4049], ["O", "9e", 0.8564, 0, 0.5], ["O", "18f", 0.0076, 0.1499, 0.6865], ["O", "18f", 0.014, 0.8596, 0.1239]], "relaxed_in": "r²SCAN+U (U = 2.4 eV on Ni)", "starting_structure": "a calculated one from the Materials Project"}, "values": {"electron_mass_mₑ": 4.9, "electron_masses_by_direction_mₑ": {"in the ab plane": 6.2, "along c": 3.4}, "electron_density_of_states_mass_mₑ": 6.4, "effective_density_of_conduction_states_at_300_K_per_cm3": 4e+20, "conduction_bottom_at": "near k = (0, 0, 0.24)", "distance_to_the_next_conduction_band_of_its_spin_eV": 0.0, "distance_to_the_conduction_bottom_of_the_other_spin_eV": 0.0, "hole_mass_mₑ": 21, "hole_masses_by_direction_mₑ": {"in the ab plane": 22, "along c": 19}, "hole_density_of_states_mass_mₑ": 16, "effective_density_of_valence_states_at_300_K_per_cm3": 1.6e+21, "valence_top_at": "zone-boundary point k = (0.5, 0, 0.5)", "distance_to_the_next_valence_band_of_its_spin_eV": 0.0, "distance_to_the_valence_top_of_the_other_spin_eV": 0.02}, "ground_state": {"method": "r²SCAN+U", "program": "dft", "energy_above_hull_meV_per_atom": 0, "magnetic_order": "ferromagnetic", "kind_of_order_is_decided_in_this_method": false}, "notes_on_the_results": {"notes": ["The gap of these bands, 1.43 eV, is well under HSE06's, 2.50, but HSE06 can overstate the gaps of such compounds, so either may be the nearer.", "The remaining notes are on the crystal's structure and ground state.", "The magnetic order is undecided, since the lowest states are too close to rank with confidence. The spins lie 7.1 Å or more apart and hardly couple, so they would be paramagnetic at all but the lowest temperatures."], "on_the_method": {"known_error": "We have no test on magnets or on bands as narrow as its electrons' and holes', whose masses depend strongly on the functional and the U, and whose real carriers often hop as small polarons."}}, "run_times": {"this_property": ["r²SCAN+U single point with band energies, 6 runs (26 atoms, 128 k-points, spin-polarised): from 69 s (bands at 1 k-point) to 7.4 min (bands at 320 k-points) on 16 vCPUs (AMD EPYC), summing to 24 min.", "BoltzTraP2, band interpolation and Boltzmann transport (26 atoms, 23 bands, 200 irreducible k-points): 6 s on 4 vCPUs (AMD EPYC).", "Together these used 6.3 vCPU-hours."]}}